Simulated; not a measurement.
{"formula": "ZrTiCo", "space_group": "P4/nmm", "property": "Bader charges", "method": {"name": "r²SCAN, with Bader's analysis of the density", "program": "our DFT code", "known_error": "In our tests on over 100 crystals, our DFT code's and VASP's mean charges of an element differed by 0.01 e in the median, and by about 0.3 e at most, in perchlorates, where our DFT code's match a calculation with all the electrons."}, "notes": ["A Bader charge is not an oxidation state: in a salt it's usually smaller, and in an alloy it also counts how the atoms share the space.", "Our own script averages the atoms' charges, and gives any maximum of the density on a bond between two like atoms of a non-metal or metalloid to those atoms.", "Electrons between the atoms, as in an electride, count as an atom's unless the density has a maximum there.", "The remaining notes are on the crystal's structure and ground state.", "r²SCAN puts the magnetic metals Cr, Fe and Co too low in energy beside many of their compounds, so one that has been made can seem unstable, most of all where that element is among its competing phases."], "values": {"mean_charges_e": {"Zr": 1.16, "Ti": 1.1, "Co": -2.26}, "mean_basin_volumes_Å3": {"Zr": 17.0, "Ti": 11.0, "Co": 22.5}}, "structure": {"origin_choice": 2, "cell": {"a": 4.122, "c": 5.938}, "sites": [["Zr", "2c", 0.25, 0.25, 0.3761], ["Ti", "2a", 0.75, 0.25, 0], ["Co", "2c", 0.25, 0.25, 0.7804]], "relaxed_in": "r²SCAN", "starting_structure": "a calculated one from the Alexandria database"}, "ground_state": {"method": "r²SCAN", "program": "our DFT code", "energy_above_hull_meV_per_atom": 72, "magnetic_order": "none"}, "notes_on_the_results": {"notes": ["The remaining notes are on the crystal's structure and ground state.", "Another structure of this formula, one from Alexandria in space group Imma, lies 9 meV per atom below the crystal."]}, "run_times": {"this_property": ["Our DFT code, r²SCAN single point with Bader charges (6 atoms, 864 k-points): 24 s on 4 vCPUs (AMD EPYC)."]}}